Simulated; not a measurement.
{"material": "amorphous Si₄₅B₃₃Al₂₂ oxide", "family": "silicate glasses and oxynitrides", "design": {"base": "Si", "second": "B", "second_percent": 33, "third": "Al", "third_percent": 22, "fourth": null, "fourth_percent": 0, "nitrogen": 0}, "nominal_atomic_percent": {"Al": 8.07, "B": 12.11, "O": 63.3, "Si": 16.51}, "method": "One cell of this glass, which learned potentials quenched from the melt and DFT then relaxed. One cell's values scatter about the glass's. Springs kept the hot anions from pairing. So fast a quench leaves more disorder than a real glass has, and the composition may really crystallise or unmix. VASP then calculated the cells in r²SCAN+rVV10 at one k-point, without spin. A cell counts as relaxed if no force is over 0.15 eV/Å. A learned potential proposes how the ions follow a strain or a field, and directions in which it slides are pinned. That can leave one cell's modulus a fifth too high. The moduli are Voigt's averages, an upper bound. Neighbours are counted within 1.32 times the cation's usual distance to its three nearest anions, and their means are over the cations. The mean bond length averages each kind of bond's median. The formation energy is from the elements' crystals and molecules, whose runs had their own cutoff and k-meshes, with no correction. The electrons' responses are plain r²SCAN's. The spectrum is of independent electrons on a finer mesh, with the empty bands raised by HSE06's shift. Tauc's line is fitted where α is 30,000 to 200,000 per cm, and no gap is given where it ends well below the cells' lowest transitions. The index is at 633 nm, from ε∞ in a finite field, with that spectrum's dispersion.", "check_against_measurements": {"summary": "Against measurements on dense films and bulk glasses of oxides and oxynitrides, this method's mean error, and its root-mean-square error in a change, were: density 1% low and 5% (45 cases); Young's modulus 18% low and 21% (29 cases); index 1% high and 3% (34 cases); dielectric constant κ 3% low and 37% (76 cases); Tauc gap 13% low and 23% (31 cases, and 1 with no value). Over amorphous materials of all sorts, they were 1% high and 2% for 50 bond lengths, and 1% high and 13% for 53 coordination numbers. No formation energy or thermal conductivity was compared.", "properties": {"density": {"bar": "met", "least_change_taken_as_resolved": "12%"}, "Young's modulus": {"bar": "missed, with an error in a change of 21% (23% among films), against a bar of 11% and 64% for predicting no change", "least_change_taken_as_resolved": "26%"}, "refractive index": {"bar": "missed, with an error in a change of 4.1% among films, against a bar of 3.5% and 19% for predicting no change", "least_change_taken_as_resolved": "7%"}, "dielectric constant κ": {"bar": "missed, with an error in a change of 37% (45% among films), against a bar of 15% and 90% for predicting no change", "least_change_taken_as_resolved": "57%"}, "Tauc gap": {"bar": "missed, with an error in a change of 23%, against a bar of 9% and 39% for predicting no change", "least_change_taken_as_resolved": "26%"}, "mean bond length": {"bar": "missed, with an error in a change of 2.7% among films, against a bar of 2% and 22% for predicting no change", "least_change_taken_as_resolved": "4%"}, "mean coordination number": {"bar": "missed, with an error in a change of 13% (15% among films), against a bar of 10% and 69% for predicting no change", "least_change_taken_as_resolved": "17%"}}}, "atoms_in_the_cell": {"Al": 8, "B": 12, "O": 62, "Si": 16}, "density_g_per_cm3": 2.357, "youngs_modulus_gpa": 64.459, "mean_coordination": 3.694, "mean_bond_length_angstrom": 1.59, "formation_energy_ev_per_atom": -2.822, "bulk_modulus_gpa": 43.613, "shear_modulus_gpa": 25.708, "failures": [], "structure_from_the_learned_potential": {"cubic_cell_side_angstrom": 10.873, "positions_angstrom": {"Al": [[5.446, 5.677, 7.229], [8.079, 6.621, 2.316], [3.31, 3.42, 3.331], [8.292, 9.443, 0.685], [1.004, 8.759, 7.034], [6.498, 8.973, 7.73], [3.622, 3.707, 8.563], [9.599, 2.542, 8.853]], "B": [[1.35, 7.609, 9.541], [5.719, 8.824, 10.243], [9.273, 10.801, 4.61], [0.257, 4.207, 4.349], [10.579, 0.277, 7.677], [8.648, 1.55, 0.493], [8.37, 6.079, 10.507], [2.236, 7.851, 4.983], [8.116, 8.834, 3.573], [5.941, 4.821, 2.856], [3.978, 5.374, 1.605], [10.563, 6.268, 3.239]], "O": [[9.844, 8.75, 0.342], [10.425, 0.67, 4.453], [9.386, 1.111, 7.711], [2.85, 2.192, 8.281], [2.656, 5.596, 1.438], [5.149, 6.274, 8.853], [7.142, 2.228, 6.888], [9.831, 1.979, 10.558], [8.985, 5.874, 9.348], [2.709, 9.223, 7.329], [4.501, 4.854, 2.824], [5.136, 7.857, 0.125], [0.595, 3.823, 0.591], [3.005, 10.68, 9.457], [4.298, 10.387, 2.491], [2.792, 3.139, 1.68], [7.967, 2.995, 9.189], [0.806, 6.923, 10.626], [10.54, 3.751, 8.132], [4.84, 5.323, 0.563], [5.363, 3.442, 8.552], [6.557, 5.951, 2.587], [1.601, 1.553, 10.649], [3.017, 6.728, 5.265], [6.517, 1.049, 2.902], [3.824, 4.865, 7.068], [5.899, 6.153, 5.604], [9.575, 5.932, 6.896], [6.966, 9.247, 10.407], [10.501, 3.945, 5.52], [1.003, 7.981, 5.499], [7.551, 7.543, 7.874], [0.587, 5.452, 3.866], [7.892, 8.436, 2.224], [2.676, 4.121, 4.796], [6.542, 3.64, 3.089], [8.283, 0.252, 5.474], [10.827, 1.398, 1.892], [7.552, 8.133, 4.58], [5.593, 8.561, 6.349], [4.223, 2.046, 3.728], [5.055, 9.145, 8.991], [5.135, 8.059, 3.78], [10.648, 10.042, 6.992], [2.739, 8.881, 4.209], [1.354, 5.326, 6.842], [0.141, 7.186, 2.296], [8.809, 2.336, 3.451], [7.182, 10.544, 7.784], [9.043, 9.815, 3.69], [7.922, 2.536, 1.09], [9.132, 6.324, 0.79], [7.054, 6.138, 10.703], [7.161, 4.925, 7.572], [2.662, 8.048, 9.689], [0.494, 3.117, 3.555], [0.637, 0.85, 8.474], [2.809, 4.276, 9.992], [0.604, 7.836, 8.464], [8.446, 0.273, 0.681], [9.246, 6.102, 3.455], [4.948, 10.572, 4.739]], "Si": [[7.895, 0.784, 6.932], [6.87, 3.311, 8.095], [8.333, 6.16, 7.876], [7.412, 2.37, 2.642], [2.106, 1.112, 9.165], [10.363, 1.872, 3.377], [4.998, 0.71, 3.44], [10.541, 7.381, 0.765], [5.464, 6.374, 10.406], [0.391, 2.209, 0.57], [4.211, 9.387, 3.82], [6.023, 7.676, 5.086], [2.208, 4.21, 0.604], [3.321, 9.24, 8.794], [10.719, 4.762, 6.906], [2.682, 5.273, 5.901]]}}, "structure_relaxed_by_dft": {"cubic_cell_side_angstrom": 10.797, "positions_angstrom": {"Al": [[5.407, 5.955, 7.088], [8.037, 6.555, 2.231], [3.318, 3.343, 3.377], [8.198, 9.381, 0.69], [0.919, 8.678, 6.927], [6.387, 8.813, 7.588], [3.6, 3.806, 8.507], [9.473, 2.5, 8.781]], "B": [[1.336, 7.608, 9.459], [5.654, 8.873, 10.127], [9.282, 10.672, 4.562], [0.29, 4.133, 4.328], [10.414, 0.275, 7.564], [8.559, 1.563, 0.527], [8.37, 6.067, 10.503], [2.141, 7.777, 4.88], [8.024, 8.72, 3.59], [5.953, 4.746, 3.038], [4.025, 5.362, 1.706], [10.521, 6.299, 3.267]], "O": [[9.723, 8.626, 0.356], [10.466, 0.559, 4.373], [9.185, 1.047, 7.673], [2.704, 2.382, 8.087], [2.698, 5.57, 1.53], [5.283, 6.286, 8.865], [7.025, 2.258, 6.77], [9.722, 2.02, 10.506], [8.844, 5.771, 9.309], [2.642, 9.134, 7.172], [4.518, 4.768, 2.903], [5.067, 7.943, 0.133], [0.622, 3.835, 0.647], [2.996, 10.751, 9.181], [4.299, 10.285, 2.466], [2.83, 3.098, 1.706], [7.862, 3.01, 9.078], [0.858, 6.897, 10.557], [10.463, 3.693, 8.104], [4.898, 5.4, 0.673], [5.279, 3.368, 8.542], [6.586, 5.855, 2.709], [1.57, 1.615, 10.459], [2.955, 6.686, 5.18], [6.531, 0.975, 2.986], [3.832, 5.027, 7.087], [5.862, 5.799, 5.312], [9.52, 5.872, 6.858], [6.901, 9.303, 10.281], [10.444, 3.872, 5.494], [0.903, 7.886, 5.396], [7.598, 7.554, 7.809], [0.568, 5.374, 3.822], [7.768, 8.373, 2.223], [2.701, 4.057, 4.843], [6.54, 3.55, 3.264], [8.275, 0.378, 5.322], [0.05, 1.356, 1.841], [7.365, 8.112, 4.612], [5.431, 7.851, 6.446], [4.188, 1.936, 3.784], [4.993, 9.121, 8.841], [4.997, 7.872, 3.689], [10.496, 9.96, 6.879], [2.637, 8.809, 4.097], [1.351, 5.292, 6.827], [0.253, 7.18, 2.319], [8.861, 2.291, 3.4], [6.932, 10.414, 7.406], [9.035, 9.605, 3.747], [7.796, 2.526, 1.124], [9.219, 6.169, 0.827], [7.105, 6.374, 0.073], [7.054, 4.96, 7.481], [2.622, 8.128, 9.603], [0.614, 3.026, 3.578], [0.558, 0.903, 8.311], [2.838, 4.324, 9.981], [0.565, 7.793, 8.387], [8.427, 0.278, 0.741], [9.193, 6.262, 3.48], [4.935, 10.327, 4.736]], "Si": [[7.748, 0.802, 6.765], [6.751, 3.342, 7.993], [8.269, 6.113, 7.818], [7.399, 2.32, 2.712], [2.04, 1.235, 8.948], [10.406, 1.793, 3.339], [5.004, 0.627, 3.48], [10.534, 7.323, 0.802], [5.492, 6.449, 10.426], [0.395, 2.228, 0.535], [4.137, 9.242, 3.739], [5.924, 7.352, 4.907], [2.244, 4.207, 0.666], [3.271, 9.26, 8.631], [10.654, 4.697, 6.877], [2.682, 5.254, 5.894]]}}, "run_times": ["melt and quench on the learned potential PET-MAD-S 1.6 (with VASP's single points, to correct its pressure), 6 runs (98 to 101 atoms): 2,856 to 4,295 s each on 4 vCPUs (Intel Xeon).", "r²SCAN+rVV10 relaxation in VASP, 6 runs (98 to 101 atoms): 177 to 959 s each on 16 vCPUs (AMD EPYC, Intel Xeon).", "r²SCAN response to a field in VASP, 4 runs (98 to 101 atoms): 619 to 1,668 s each on 16 vCPUs (AMD EPYC, Intel Xeon).", "r²SCAN response to a field in VASP (again, by damped steps, as the Born charges had missed their sum rule), 2 runs (98 to 101 atoms): 1,639 to 2,380 s each on 16 vCPUs (AMD EPYC).", "r²SCAN+rVV10 force constants in VASP, 4 runs (98 to 101 atoms): 533 to 668 s each on 16 vCPUs (AMD EPYC).", "r²SCAN+rVV10 elastic constants in VASP, 6 runs (98 to 101 atoms): 648 to 1,191 s each on 16 vCPUs (AMD EPYC, Intel Xeon).", "HSE06 levels in VASP, 4 runs (98 to 101 atoms): 82 to 131 s each on 16 vCPUs (AMD EPYC, Intel Xeon).", "r²SCAN optical spectrum in VASP, 4 runs (98 to 101 atoms): 412 to 706 s each on 16 vCPUs (AMD EPYC, Intel Xeon)."]}